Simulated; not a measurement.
{"formula": "Li2PbMgCl6", "space_group": "R3", "property": "band gap", "method": {"name": "HSE06, without phonons or spin–orbit coupling, but for the values that name the coupling", "program": "dft", "known_error": "In our tests on ten halides of Tl or Pb, HSE06 without spin–orbit coupling missed the measured gap by 0.3 eV on average, either way."}, "notes": ["HSE06's band edges were sought on its k-mesh, at points where the ground state's bands lie at or near their edges, and where its own levels pointed to a narrower gap. So a place that symmetry doesn't fix is usually taken from those bands, and is only rough.", "The change that spin–orbit coupling makes to the gap is from HSE06 made self-consistent with it.", "In our tests on five halides of Tl or Pb, HSE06's gap with the coupling was 0.4 to 1.0 eV narrower than the measured one.", "Coordinates of k are in the reciprocal axes of the conventional cell."], "structure": {"cell": {"a": 6.596, "c": 18.083}, "sites": [["Li", "3a", 0, 0, 0], ["Li", "3a", 0, 0, 0.4904], ["Pb", "3a", 0, 0, 0.1999], ["Mg", "3a", 0, 0, 0.6893], ["Cl", "9b", 0.0002, 0.3353, 0.4245], ["Cl", "9b", 0.0174, 0.6186, 0.2661]], "relaxed_in": "r²SCAN", "starting_structure": "a calculated one from the Alexandria database"}, "values": {"band_gap_eV": 5.16, "gap_type": "indirect", "valence_top_at": "near k = (0, 0.2, 1)", "conduction_bottom_at": "zone-boundary point k = (0, 0, 1.5)", "least_direct_gap_eV": 5.2, "least_direct_gap_at": "zone-boundary point k = (0, 0, 1.5)", "band_gap_with_spin_orbit_eV": 4.54, "gap_type_with_spin_orbit": "indirect, but nearly direct", "least_direct_gap_with_spin_orbit_eV": 4.56}, "ground_state": {"method": "r²SCAN", "program": "dft", "energy_above_hull_meV_per_atom": 42, "band_gap_eV": 4.59, "band_gap_with_spin_orbit_eV": 3.93, "magnetic_order": "none"}, "notes_on_the_results": {"notes": ["At their nearest, the two edges' k-points lie 0.28 Å⁻¹ apart."]}, "run_times": {"this_property": ["HSE06 single point with band energies, 2 runs (10 atoms, bands at 4 k-points): 14 s (25 k-points) and 17 s (16 k-points) on 16 vCPUs (Intel Xeon).", "HSE06+SOC single point with band energies (10 atoms, 16 k-points, bands at 4 k-points): 3.0 min on 16 vCPUs (Intel Xeon).", "Together these used 57 vCPU-minutes."]}}